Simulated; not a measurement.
{"formula": "RuPt2Au", "space_group": "R-3m", "property": "Mössbauer parameters", "of": {"nucleus": "197Au"}, "method": {"name": "r²SCAN", "program": "dft", "known_error": "Those of linear gold(I) were 11 to 38% too small, and those of square-planar gold(III) up to 1.9 mm/s off, most of all where the measured one is near zero."}, "notes": ["Spin–orbit coupling is left out, which can move the gradients at and beside Pt and Au. In our tests it moved some heavy elements' by next to nothing, and Bi's in Bi₂Se₃ by over half."], "values": {"sites": {"Au": {"isomer_shift_mm_per_s": null, "quadrupole_splitting_mm_per_s": 0.52, "Vzz_1e21_V_per_m2": 4.87, "asymmetry": 0, "Vzz_axis": "along c"}}}, "structure": {"cell": {"a": 2.779, "c": 27.6}, "sites": [["Ru", "3a", 0, 0, 0], ["Pt", "6c", 0, 0, 0.2551], ["Au", "3b", 0, 0, 0.5]], "relaxed_in": "r²SCAN", "starting_structure": "a calculated one from the Alexandria database"}, "ground_state": {"method": "r²SCAN", "program": "dft", "energy_above_hull_meV_per_atom": 81, "magnetic_order": "none"}, "notes_on_the_results": {"notes": ["The parameters are for atoms at rest. Velocities are for the γ ray of 77.3 keV. The splitting has the sign of eQVzz, for the ground level's tabulated quadrupole moment Q of +547 mb (Stone, IAEA, INDC(NDS)-0833, 2021).", "At Au the isomer shift comes out as −0.26 mm/s.", "By Löwdin's projections in the DFT code, Au's d orbitals hold 9.72 electrons, and dxy + dx²−y² − (dxz + dyz)/2 − dz² is +0.01, with z along the axis of Vzz. These counts move charge from anions to cations, so they compare only between sites with like neighbours, and to about 0.03 electron. A positive imbalance makes Vzz more positive, but uneven p orbitals, which aren't counted, often outweigh it.", "The isomer shift is against a source in Pt, from the density at the nucleus by a straight line that is fitted to the measured shifts of 12 sites. It misses those by nearly a fifth of their range, so the shift isn't given as a value."]}, "run_times": {"this_property": ["r²SCAN single point with electric field gradients (4 atoms, 16,000 k-points): 2.3 min on 4 vCPUs (Intel Xeon).", "r²SCAN single point with electric field gradients on a coarser k-mesh as a check (4 atoms, 6,912 k-points): 31 s on 4 vCPUs (Intel Xeon).", "r²SCAN single point (4 atoms, 3,456 k-points): 15 s on 4 vCPUs (AMD EPYC).", "Together these used 12 vCPU-minutes."]}}